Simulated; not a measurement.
{"capacitor": "A film of wurtzite Al₀.₆₇Sc₀.₃₃N (0001), 8 cation planes thick, at the polar bulk's lattice, between Hf(0001) electrodes", "model": "It's a periodic stack at 0 K, which starts as one domain with abrupt, coherent interfaces, though the search may move their outermost anions. One slab of the electrode joins the film's top to the next image's bottom, which shorts the capacitor. The cell's area is 27.6 Å², each plane has 3 of the film's cations, and the electrodes are strained onto it. The alloy is one ordered arrangement, with the same composition in every layer, and its rarer cations in zigzag chains of neighbours across the film, so its gap can differ from a random alloy's. Unless a change is named, the film starts stoichiometric, in whole bilayers. Polarisation is counted from the flat, layered form's, so it points to the metal-polar face.", "method": "Plane-wave PAW DFT in VASP 6.6.1 at 520 eV, with 6 irreducible k-points, Gaussian smearing of 0.15 eV and no spin. For each face the learned potential PET-MAD proposed structures, from a basin-hopping search of the registry and the outermost atoms' places, at one orientation of the electrode. Where it found several low ones, they were ranked by three DFT steps each, in a film of 6 cation planes whose middle was held as in the bulk. The whole stack's atoms and its third cell vector were then relaxed in r²SCAN+rVV10, with PET-MAD proposing the steps. Every other method is a single point on that structure. A barrier is the distance from the Fermi level to the film's band edge, extrapolated to its outermost cations along the straight line of the electrostatic potential at its middle's atoms, whose slope is the field. In a polar (001) fluorite that line is fitted with a tail from each face, which falls to 31% a plane, so its field is the one that the middle would have without the faces' distortions. r²SCAN+rVV10's edges are those of a crystal that repeats the film's middle, on a Γ-centred mesh and without spin–orbit coupling. Each other method's edges are those, moved by its difference from r²SCAN+rVV10 in the bulk. r²SCAN+rVV10, PBEsol, LDA and RPBE, whose gaps are too small, are each self-consistent in the whole stack, as is TASK, whose gap is wider. The values with HSE06's edges keep r²SCAN+rVV10's potential and Fermi level in the stack. The polarisation is the Berry phase of the crystal that repeats the middle, and the displacement field adds the electrons' response to the film's field, by PBEsol's optical permittivity. A layer's offset is null where it lacks a fifth or more of the bulk's anions. A contact is a pair within 1.2 times the sum of its covalent radii, and isn't a bond where anions lie between two metals.", "known_errors": "These ideal interfaces miss our marks against measured ones, which are rough, oxidised and full of defects. Our 52 barriers with HSE06's edges are a mean of 0.6 eV (28%) off, counting three that we couldn't calculate as wholly wrong, and their changes between electrodes 0.47 eV (94%), with 71% of signs right. In GaN the Fermi level always came out too near the valence band, by up to 1.2 eV. In our own tests, HSE06 in the whole stack differed from its edges alone by a mean of 0.15 eV, and by up to 0.7 (25%). An electrode twice as thick moved two stacks' barriers by up to 0.07 eV (3%), and Quantum ESPRESSO matched VASP's PBEsol barriers to a mean of 0.01 eV (under 1%). The barriers' changes on switching also miss our mark. Eight are a mean of 0.7 eV (130%) from measured ones, which is worse than guessing no change. SrRuO₃'s screening length on BaTiO₃ is 2.1 and 3.4 times two measured ones. An electrode twice as thick moved two stacks' changes by 0.05 eV (14 and 10%). Faces of nearly the same energy can have very different barriers, and the search can miss a lower one. Between HfO₂, Hf₀.₅Zr₀.₅O₂ and ZrO₂ on one electrode, beyond the usual shift between those films, 30% of the barriers differed by over 0.25 eV (14% of their mean), and the worst by 2.5 eV, which can reverse the change on switching. So such a difference may come from the face that was found, and not from the film or electrode.", "doubts": ["Some of these results are doubtful; see the notes after them."], "the_film's_bulk": {"lattice": "stress-free", "atoms_in_its_cell": 12, "that_cell's_r²SCAN+rVV10_edges_A": [5.636, 5.657, 4.96], "angles_deg": [90.0, 90.0, 119.9], "gaps_eV": {"r²SCAN+rVV10": 3.28, "PBEsol": 2.8, "LDA": 2.75, "RPBE": 2.94, "TASK": 3.93, "HSE06": 4.2}, "the_polar_phase's_r²SCAN+rVV10_polarisation_across_the_film_uC_per_cm2": 106.3, "its_PBEsol_optical_permittivity": 5.7}, "the_electrodes": {"crystal": "hcp Hf", "face": "Hf(0001)", "r²SCAN+rVV10_bulk_a_b_c_A": [3.184, 3.184, 5.018], "principal_strains_to_fit_the_film_percent": [2.7, 2.2], "atomic_planes": 4, "atoms_in_its_first_plane": {"Hf": 3}}, "on_switching": {"about": "The downward state is the upward one inverted. Each polarity has its own lowest interfaces, so these include any change in their bonding or registry, which a real electrode may not follow. The effective screening length is ε₀ times the barrier's change over the displacement field's, and is negative where that bonding outweighs the imperfect screening.", "either_electrode": {"electron_barrier_with_the_polarisation_pointing_away_less_towards_it_eV": {"the_methods_agree_in_sign": "yes", "r²SCAN+rVV10_with_spin": -0.68}}}, "polarised_upwards": {"outcome": "It stays polar, with 102% of the bulk's polarisation across its middle.", "between_the_outermost_cation_planes_A": 17.52, "barriers_at_the_bottom_and_top_eV": {"HSE06's edges on r²SCAN+rVV10's line-up": {"for_electrons": [0.45, 1.2], "for_holes": [3.65, 2.91]}, "r²SCAN+rVV10": {"for_electrons": [0.11, 0.86], "for_holes": [3.08, 2.34]}, "PBEsol": {"for_electrons": [-0.02, 0.65], "for_holes": [2.73, 2.05]}, "LDA": {"for_electrons": [-0.05, 0.62], "for_holes": [2.7, 2.04]}, "RPBE": {"for_electrons": [0.06, 0.76], "for_holes": [2.79, 2.09]}, "TASK": {"for_electrons": [0.3, 1.12], "for_holes": [3.53, 2.71]}, "PBEsol_on_a_finer_k-mesh": {"for_electrons": [-0.01, 0.64], "for_holes": [2.72, 2.06]}, "r²SCAN+rVV10_with_spin": {"for_electrons": [0.17, 0.85], "for_holes": [3.03, 2.35]}}, "r²SCAN+rVV10_in_the_middle": {"upward_polarisation_of_its_structure_at_no_field_uC_per_cm2": 107.9, "upward_displacement_field_uC_per_cm2": 110.0, "strain_across_the_film_percent": 0.3}, "r²SCAN+rVV10_cation_planes_from_the_bottom": {"height_A": [0.0, 2.51, 4.98, 7.47, 9.96, 12.44, 14.93, 17.52], "cations'_offset_above_their_layer's_anions_A": [1.69, 0.53, 0.51, 0.52, 0.52, 0.51, 0.53, -0.82], "that_offset_in_the_bulk_A": [0.5, 0.5, 0.5, 0.5, 0.5, 0.5, 0.5, 0.5], "states_at_the_Fermi_level_per_eV_and_cation": [0.21, 0.063, 0.012, 0.0023, 0.00085, 0.005, 0.017, 0.095], "cations'_mean_Bader_charge_e": [1.48, 2.2, 2.23, 2.23, 2.22, 2.22, 2.01, 0.98]}, "r²SCAN+rVV10_interfaces": {"bottom": {"outermost_cations_to_the_electrode's_first_plane_A": 2.25, "that_plane's_buckling_A": 0.12, "outermost_non-metals'_heights_beyond_those_cations_A": {"N": [0.79, 0.8, 3.49]}, "contacts_from_the_film_to_the_electrode": [{"pair": "N–Hf", "per_nm2": 43.4, "shortest_and_mean_A": [2.22, 2.31]}, {"pair": "Al–Hf", "per_nm2": 21.7, "shortest_and_mean_A": [2.86, 2.89]}, {"pair": "Sc–Hf", "per_nm2": 10.9, "shortest_and_mean_A": [3.0, 3.02]}], "this_face_has_reacted": "The electrode took 1 of the film's N in each cell, against 3 of its cations in a plane.", "Bader_charge_of_the_electrode's_nearer_half_e_per_nm2": 12.91, "outermost_non-metals'_mean_Bader_charges_e": {"N": -2.13}, "search": "Of 192 structures relaxed on PET-MAD, no other was distinct and low enough to try in DFT."}, "top": {"outermost_cations_to_the_electrode's_first_plane_A": 2.33, "that_plane's_buckling_A": 0.1, "outermost_non-metals'_heights_beyond_those_cations_A": {"N": [-0.63, -0.49, 3.59]}, "contacts_from_the_film_to_the_electrode": [{"pair": "N–Hf", "per_nm2": 25.3, "shortest_and_mean_A": [2.21, 2.31]}, {"pair": "Al–Hf", "per_nm2": 21.7, "shortest_and_mean_A": [2.91, 2.95]}, {"pair": "Sc–Hf", "per_nm2": 10.9, "shortest_and_mean_A": [3.08, 3.11]}], "the_film_is_reconstructed_here": "Its outermost cations lie up to 1.8 Å from the bulk's sites.", "this_face_has_reacted": "The electrode took 1 of the film's N in each cell, against 3 of its cations in a plane.", "Bader_charge_of_the_electrode's_nearer_half_e_per_nm2": 9.79, "outermost_non-metals'_mean_Bader_charges_e": {"N": -2.14}, "search": "PET-MAD relaxed 192 structures, and DFT tried 4. In J/m² over the chosen one they had 0.02, 0.00, 0.69, 0.41 in r²SCAN+rVV10, roughly, and -0.09, 0.00, 0.17, 0.21 on PET-MAD."}}, "r²SCAN+rVV10_structure": {"formula": "N24Sc8Al16Hf12", "cell_A": [[5.636, 0.0, 0.0], [-2.818, 4.905, 0.0], [2.806, -1.596, 29.65]], "atoms_x_y_z_A": "Hf 2.76 4.89 -4.76; Hf 2.77 1.56 -4.74; Hf -0.04 3.32 -4.73; N -1.05 4.90 -3.49; Hf 3.66 3.26 -2.29; Hf 0.85 1.62 -2.29; Hf 0.76 4.90 -2.17; N 1.77 3.27 -0.80; N 4.58 1.62 -0.79; Al -0.08 3.17 -0.05; Al 2.73 1.72 -0.04; Sc -2.81 4.90 0.09; N 0.11 3.09 1.84; N 2.93 1.81 1.84; N 2.70 4.90 2.25; Sc -0.82 4.90 2.46; Al -0.94 1.70 2.53; Al 1.87 3.20 2.53; N 4.58 1.81 4.40; N 1.77 3.09 4.40; N -0.77 4.90 4.60; Sc 2.75 4.90 4.86; Al 0.01 3.22 5.04; Al 2.82 1.68 5.04; N 0.08 3.12 6.90; N 2.90 1.78 6.90; N 2.66 4.90 7.05; Sc -0.89 4.90 7.42; Al -0.96 1.67 7.50; Al 1.86 3.23 7.50; N 4.60 1.78 9.37; N 1.79 3.12 9.37; N -0.80 4.90 9.59; Sc 2.74 4.90 9.92; Al 0.01 3.21 9.99; Al 2.83 1.69 9.99; N 0.09 3.10 11.86; N 2.91 1.80 11.87; N 2.66 4.90 12.06; Sc -0.87 4.90 12.33; Al -0.95 1.68 12.49; Al 1.86 3.23 12.49; N 4.61 1.77 14.38; N 1.78 3.14 14.39; N -0.74 4.90 14.44; Sc 0.02 0.00 14.90; Al 2.81 1.67 14.91; Al -0.02 3.24 14.99; N -0.11 3.15 16.89; N -2.79 4.89 17.03; Sc 3.59 0.08 17.40; Al 3.71 3.23 17.56; Al 0.84 1.65 17.60; Hf 2.77 4.85 19.79; Hf 2.72 1.68 19.88; Hf -0.04 3.24 19.89; N 1.81 3.31 21.11; Hf 3.65 3.30 22.37; Hf 0.90 4.88 22.37; Hf 0.89 1.70 22.38"}}, "notes_on_the_results": {"doubts": ["In this stack, the bottom face reacted in the search and isn't abrupt, as the electrode took 1 of the film's N in each cell, against 3 of its cations in a plane.", "In this stack, the top face reacted in the search and isn't abrupt, as the electrode took 1 of the film's N in each cell, against 3 of its cations in a plane.", "In this stack, in r²SCAN+rVV10 a band edge at a face is within 0.3 eV of the Fermi level or past it, so carriers may spill into the film and screen it more than they would with the true gap."]}, "run_times": ["r²SCAN+rVV10 relaxation of the film's bulk crystal in VASP (12 atoms): 1,844 s on 32 vCPUs (AMD EPYC).", "r²SCAN+rVV10, PBEsol, LDA, RPBE, TASK band edges of the film's bulk crystal in VASP (12 atoms): 82 s on 32 vCPUs (Intel Xeon).", "HSE06 band edges of the film's bulk crystal in VASP (12 atoms): 927 s on 32 vCPUs (AMD EPYC).", "r²SCAN+rVV10 Berry phases and PBEsol optical permittivity of the film's bulk crystal in VASP (12 atoms): 672 s on 32 vCPUs (AMD EPYC).", "r²SCAN+rVV10 relaxation of an electrode's bulk crystal in VASP (2 atoms): 401 s on 16 vCPUs (AMD EPYC).", "search for an interface's structure with the learned potential PET-MAD, 2 runs (36 atoms): 140 to 194 s each on 32 vCPUs (AMD EPYC).", "first relaxation of a capacitor with the learned potential PET-MAD, 5 runs (48 to 60 atoms): 12 to 18 s each on 8 vCPUs (AMD EPYC, Intel Xeon).", "r²SCAN+rVV10 relaxation of a capacitor in VASP, with steps from PET-MAD, 5 runs (48 to 60 atoms): 520 to 1,222 s each on 32 vCPUs (AMD EPYC, Intel Xeon).", "r²SCAN+rVV10 single point of a capacitor in VASP, with Bader charges by critic2 (60 atoms): 350 s on 32 vCPUs (AMD EPYC).", "PBEsol, LDA, RPBE single points of a capacitor in VASP (60 atoms): 374 s on 32 vCPUs (AMD EPYC).", "PBEsol single point of a capacitor in VASP (60 atoms): 250 s on 32 vCPUs (Intel Xeon).", "r²SCAN+rVV10 single point of a capacitor with spin in VASP (60 atoms): 603 s on 32 vCPUs (Intel Xeon).", "TASK single point of a capacitor in VASP (60 atoms): 299 s on 32 vCPUs (AMD EPYC).", "r²SCAN+rVV10 band edges and Berry phase of a crystal that repeats the film's middle in VASP (12 atoms): 115 s on 32 vCPUs (AMD EPYC)."]}